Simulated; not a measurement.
{"formula": "Nb2O5", "space_group": "I4/mmm", "property": "dielectric response", "method": {"name": "r²SCAN perturbation theory, at 0 K", "program": "dft", "known_error": "In our tests against measurements, in r²SCAN, electronic permittivities under 5, in transition metals' compounds, were typically 10% off (4 crystals)."}, "notes": ["The indices and the reflectance, at normal incidence, hold well below the gap and above the vibrations, and the polarisability is by Clausius and Mossotti's relation. A single permittivity is a mean over directions, and the single index and the reflectance follow from the mean electronic permittivity. The principal indices are listed lowest first, and the birefringence is their spread.", "Tensors have x along a and y in the plane of a and b, and a Born tensor is that of the atom at its site's listed position, with a row for each direction of the field. An element's sites are numbered in the structure's order.", "The listed frequencies are harmonic, at Γ and transverse, with each degenerate set given once, and a negative one is imaginary. Stability away from Γ wasn't calculated.", "The remaining notes are on the crystal's structure and ground state.", "A real form can lie above another if it is made at high pressure or temperature. DFT can also misrank two forms, as r²SCAN puts rutile above anatase, and hcp Co above bcc.", "The gap in r²SCAN is typically 20 to 30% too narrow, by our tests."], "caution": "The crystal's structure or ground state is in some doubt; see the notes after the results.", "structure": {"cell": {"a": 20.457, "c": 3.802}, "sites": [["Nb", "8i", 0.1313, 0, 0], ["Nb", "8i", 0.4003, 0, 0], ["Nb", "16l", 0.1351, 0.2662, 0], ["O", "8h", 0.0698, 0.0698, 0], ["O", "8h", 0.2061, 0.2061, 0], ["O", "8j", 0.0665, 0.5, 0], ["O", "8j", 0.3554, 0.5, 0], ["O", "16l", 0.0693, 0.2099, 0], ["O", "16l", 0.0687, 0.3475, 0], ["O", "16l", 0.2104, 0.3513, 0]], "relaxed_in": "r²SCAN", "starting_structure": "a calculated one from the Materials Project"}, "values": {"static_permittivity": null, "electronic_permittivity": 4.8, "ionic_permittivity": null, "refractive_index": 2.19, "principal_refractive_indices": [2.151, 2.151, 2.271], "birefringence": 0.12, "reflectance_below_the_gap": 0.139, "electronic_polarisability_Å3_per_formula_unit": 13.3, "static_permittivity_tensor": null, "electronic_permittivity_tensor": [[4.63, 0, 0], [0, 4.63, 0], [0, 0, 5.16]], "born_charges_e": [{"site": "Nb1", "mean": 8.53, "tensor": [[7.44, 0, 0], [0, 7.89, 0], [0, 0, 10.25]]}, {"site": "Nb2", "mean": 5.39, "tensor": [[4.75, 0, 0], [0, 5.88, 0], [0, 0, 5.55]]}, {"site": "Nb3", "mean": 6.96, "tensor": [[7.26, -0.65, 0], [-0.63, 6.49, 0], [0, 0, 7.13]]}, {"site": "O1", "mean": -2.88, "tensor": [[-3.72, 2.59, 0], [2.59, -3.72, 0], [0, 0, -1.19]]}, {"site": "O2", "mean": -2.79, "tensor": [[-3.59, 2.68, 0], [2.68, -3.59, 0], [0, 0, -1.19]]}, {"site": "O3", "mean": -2.74, "tensor": [[-1.95, 0, 0], [0, -1.9, 0], [0, 0, -4.38]]}, {"site": "O4", "mean": -3.57, "tensor": [[-1.31, 0, 0], [0, -1.24, 0], [0, 0, -8.15]]}, {"site": "O5", "mean": -2.51, "tensor": [[-3.53, -2.22, 0], [-2.09, -3.06, 0], [0, 0, -0.94]]}, {"site": "O6", "mean": -2.31, "tensor": [[-3.32, 2.27, 0], [1.9, -2.6, 0], [0, 0, -1.0]]}, {"site": "O7", "mean": -3.11, "tensor": [[-1.94, -0.49, 0], [-0.44, -1.77, 0], [0, 0, -5.63]]}], "infrared_active_frequencies_cm-1": [-86, 56, 56, 109, 116, 140, 165, 171, 201, 208, 212, 228, 259, 262, 267, 273, 277, 280, 290, 310, 319, 342, 366, 385, 434, 453, 461, 478, 478, 500, 688, 779, 812, 934, 994, 1015], "permittivity_that_each_adds": null, "other_optical_frequencies_cm-1": [-81, -80, 49, 59, 64, 67, 67, 81, 82, 106, 119, 120, 128, 134, 140, 146, 150, 158, 162, 169, 181, 183, 183, 186, 188, 197, 211, 213, 217, 221, 224, 224, 238, 242, 245, 246, 253, 258, 264, 264, 265, 265, 265, 269, 272, 273, 276, 276, 281, 282, 287, 309, 318, 339, 340, 364, 370, 373, 376, 400, 424, 431, 437, 448, 448, 459, 464, 469, 470, 478, 515, 538, 581, 597, 597, 606, 660, 682, 694, 798, 821, 827, 925, 947, 996, 1001, 1008, 1017], "highest_polar_longitudinal_frequency_cm-1": 1015}, "measured": ["Measured on Nb2O5 (H, P2/m): highest zone-centre phonon 995 cm⁻¹ (298 K).", "Measured on Nb2O5 (B, C2/c): refractive index 2.64 (at 632.8 nm)."], "ground_state": {"method": "r²SCAN", "program": "dft", "energy_above_hull_meV_per_atom": 16, "magnetic_order": "none"}, "notes_on_the_results": {"notes": ["The static permittivity is too unsure to count as a result. A vibration at Γ is imaginary, at 86i cm⁻¹, so in r²SCAN the crystal would distort, unless zero-point motion or heat holds it. The ions' response holds only at a minimum. Moving the atoms along the vibration at 86i cm⁻¹ would lower the space group to I4mm. From the electrons and the real vibrations alone, the static permittivity would be 22.9 in the plane of a and b and 40.5 along c, with a mean of 28.8.", "The lowest optical vibration's kinetic energy is 81% Nb and 19% O, and the highest one's 90% O.", "By site, the lowest vibration's kinetic energy is 73% Nb1.", "The structure's symmetry forbids piezoelectricity.", "The remaining notes are on the crystal's structure and ground state.", "The crystal lies 16 meV per atom above another structure of this formula, a measured one (COD 1528678) in space group C2/c."]}, "run_times": {"this_property": ["r²SCAN DFPT Γ-point phonons, permittivity and Born charges with their ground state (56 atoms, 20 k-points, further k-points of its own for the field's response): 8.0 min on 16 vCPUs (AMD EPYC)."]}}